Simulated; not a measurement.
{"formula": "Ti4Ge2CN", "space_group": "P-3m1", "property": "electric field gradients and quadrupole couplings", "method": {"name": "r²SCAN", "program": "dft", "known_error": "In our tests on 74 crystals, 83 quadrupole couplings of various elements lay typically 10% from the measured ones, and within 25% four times in five, though small ones can be far off."}, "notes": ["The gradients are for atoms at rest. Vzz is the tensor's principal value of largest size. A coupling is the size of eQVzz/h, for the isotope's tabulated quadrupole moment Q (Stone, IAEA, INDC(NDS)-0833, 2021). A site's number counts its element's sites in the structure's order."], "caution": "Some of these results are doubtful; see the notes after them.", "values": {"sites": {"Ti1": {"Vzz_1e21_V_per_m2": 1.29, "asymmetry": 0.0, "isotope": "49Ti", "quadrupole_coupling_size_MHz": 7.69, "highest_NQR_line_MHz": 1.65}, "Ti2": {"Vzz_1e21_V_per_m2": 0.16, "asymmetry": 0.0, "isotope": "49Ti", "quadrupole_coupling_size_MHz": 0.929, "highest_NQR_line_MHz": 0.199}, "Ge": {"Vzz_1e21_V_per_m2": -20.4, "asymmetry": 0.0, "isotope": "73Ge", "quadrupole_coupling_size_MHz": 96.6, "highest_NQR_line_MHz": 16.1}, "C": {"Vzz_1e21_V_per_m2": 0.17, "asymmetry": 0.0}, "N": {"Vzz_1e21_V_per_m2": 0.03}}}, "structure": {"cell": {"a": 3.056, "c": 12.865}, "sites": [["Ti", "2d", "1/3", "2/3", 0.0904], ["Ti", "2d", "1/3", "2/3", 0.4113], ["Ge", "2d", "1/3", "2/3", 0.7486], ["C", "1a", 0, 0, 0], ["N", "1b", 0, 0, 0.5]], "relaxed_in": "r²SCAN", "starting_structure": "a calculated one from the Open Quantum Materials Database"}, "ground_state": {"method": "r²SCAN", "program": "dft", "energy_above_hull_meV_per_atom": 14, "magnetic_order": "none"}, "notes_on_the_results": {"notes": ["At N, a coarser mesh of k-points changes the gradient by 40%.", "By Löwdin's projections, N's p orbital along the axis of Vzz holds 1.42 electrons, and the two across it 1.41 each on average. These counts move charge from anions to cations, so they compare only between sites with like neighbours, and to about 0.03 electron. In our tests an imbalance of under 0.2 electron followed the gradient poorly.", "At Ti1, Ti2, Ge and C, a coarser mesh of k-points may change the gradient by up to a quarter, or by 0.04 × 10²¹ V/m² where it is small.", "At N the asymmetry comes out as 0.00, with Vzz along c, and 14N's coupling and highest NQR line as 0.017 and 0.013 MHz. Only Vzz is given as a value, and it shows only that the gradient is near zero, since in a metal so small a one may be mostly the k-mesh's noise."]}, "run_times": {"this_property": ["r²SCAN single point with electric field gradients (8 atoms, 4,500 k-points): 13 s on 16 vCPUs (AMD EPYC).", "r²SCAN single point with electric field gradients (8 atoms, 1,764 k-points): 28 s on 4 vCPUs (AMD EPYC).", "r²SCAN single point (8 atoms, 972 k-points): 19 s on 4 vCPUs (AMD EPYC).", "Together these used 6.6 vCPU-minutes."]}}